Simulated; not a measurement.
{"formula": "Li3PbF7", "space_group": "Cm", "property": "refractive index and optical absorption", "method": {"name": "r²SCAN by independent particles, moved to HSE06's gap, without excitons, local fields, phonons or spin–orbit coupling", "program": "dft", "known_error": "In our tests on 54 crystals with direct gaps over 1.2 eV, it missed the refractive index measured below the gap by 3% on average, while Abbe numbers were about a quarter too high, and absorption near the edge was often only half the measured."}, "notes": ["If p, d or f levels of Pb form a band edge, spin–orbit coupling mixes them, which can brighten a weak or forbidden transition, though not one that parity forbids, and can shrink the spread between polarisations.", "The onsets rest on HSE06's gap, which is too narrow in such halides, and leave out excitons, which lower a real edge and so take back part of that error. In our tests on five, that gap lay from 1.5 eV under the measured edge of absorption to 0.3 above it.", "The remaining notes are on the crystal's structure and ground state.", "The gap of a halide in r²SCAN is typically 25 to 35% too narrow, by our tests."], "structure": {"cell": {"a": 6.438, "b": 7.868, "c": 5.599, "beta": 117.85}, "sites": [["Li", "2a", 0, 0, 0], ["Li", "4b", 0.0919, 0.248, 0.679], ["Pb", "2a", 0.5196, 0, 0.1324], ["F", "2a", 0.164, 0, 0.7887], ["F", "2a", 0.303, 0, 0.3125], ["F", "2a", 0.6743, 0, 0.8752], ["F", "4b", 0.2358, 0.3318, 0.4449], ["F", "4b", 0.4513, 0.2486, 0.9498]], "relaxed_in": "r²SCAN", "starting_structure": "a calculated one from the Alexandria database"}, "values": {"refractive_index_at_long_wavelengths": 1.52, "electronic_permittivity": 2.32, "refractive_index_at_589_nm": 1.54, "refractive_index_at_589_nm_by_polarisation": {"at 8° from a": 1.52, "along b": 1.54, "nearly perpendicular to the ab plane": 1.56}, "birefringence_at_long_wavelengths": 0.038, "birefringence_at_589_nm": 0.043, "abbe_number": 41, "onset_of_direct_absorption_at_1_per_μm_eV": 5.15, "onset_above_band_gap_eV": 0.26, "onset_of_direct_absorption_at_10_per_μm_eV": 5.58, "direct_absorption_at_589_nm_per_μm": 0, "efficiency_of_an_ideal_solar_cell_0.5_μm_thick_by_direct_absorption_percent": 0.0}, "ground_state": {"method": "r²SCAN", "program": "dft", "energy_above_hull_meV_per_atom": 71, "magnetic_order": "none"}, "notes_on_the_results": {"notes": ["Every transition is moved up by 1.43 eV, which makes the least direct gap 5.11 eV, as in HSE06. The band gap in HSE06 is 4.89 eV, and without phonons nothing is absorbed between the two.", "The transition across r²SCAN's least direct gap, at Γ, is weak: its Kane energy 2|p|²/m is 0.41 eV, as a mean over polarisations. No transition at that point up to 3.0 eV higher has a mean Kane energy of 1 eV.", "Some polarisation reaches 1 per μm at 5.12 eV, and at 5.61 eV all of them do, a spread of 0.49 eV. The first polarisation lies along b and the last at 12° from a, 90° apart.", "Up to 12 eV, the mean ε₂, smoothed by 0.1 eV, has peaks of 1.7 at 6.2 eV and 3.2 at 8.8 eV."]}, "run_times": {"this_property": ["HSE06 single point with band energies (11 atoms, 45 k-points, bands at 5 k-points): 14 s on 16 vCPUs (Intel Xeon).", "r²SCAN single point with independent-particle optics (11 atoms, 144 k-points, 72-point k-mesh for the optics, 66 bands, k·p interpolation between the k-points): 45 s on 4 vCPUs (Intel Xeon).", "r²SCAN single point with independent-particle optics (11 atoms, 144 k-points, 1 k-point for the optics, 19 empty bands): 27 s on 4 vCPUs (Intel Xeon).", "Together these used 8.5 vCPU-minutes."]}}